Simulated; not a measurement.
{"formula": "MgRhSi", "space_group": "Pnma", "property": "optical response and colour of a metal", "method": {"name": "r²SCAN", "program": "dft", "known_error": "In our tests on 21 metals, its reflectance near 633 nm missed the measured one by 4 percentage points in the median, but by 19 to 28 in copper, TiN and AuAl₂, and in an earlier test by 38 in VN."}, "notes": ["The spectrum is that of independent particles, without local fields or spin–orbit coupling. The free electrons' damping isn't calculated, but taken as 0.1 eV. The transitions between bands are smeared by 0.1 eV, and their lifetimes, which would smooth peaks and dips, are left out.", "A reflectance is a flat surface's at normal incidence, and the colour is that of its mirror reflection in daylight. They and ε are means over polarisations. The film is free-standing and has that mean ε, and the sunlight is AM1.5G. The sphere is far smaller than the wavelength, and a value for a range is a mean over photon energy.", "The lowest plasmon is taken as the first energy at which ε₁ rises through zero with an ε₂ under 2, or under 5 if that zero is sharp. The strongest peak of energy loss can lie far higher. Over 8 eV ε₁ often grazes zero, so the plasmon can be many eV wide, and another zero could have counted. Its energy hasn't been tested against measurement."], "structure": {"cell": {"a": 6.574, "b": 4.004, "c": 6.98}, "sites": [["Mg", "4c", 0.0083, 0.25, 0.1738], ["Rh", "4c", 0.1553, 0.25, 0.5521], ["Si", "4c", 0.2951, 0.25, 0.8735]], "relaxed_in": "r²SCAN", "starting_structure": "a calculated one from the Open Quantum Materials Database"}, "values": {"unscreened_plasma_energy_of_free_electrons_eV": 4.41, "least_unscreened_plasma_energy_over_polarisations_eV": 3.59, "polarisation_of_plasmon_and_onset": "along b", "lowest_plasmon_eV": 18.36, "interband_onset_eV": null, "reflectance_percent": {"450 nm": 43, "550 nm": 53, "633 nm": 57, "650 nm": 58}, "permittivity_at_633_nm": {"ε1": -4.8, "ε2": 18}, "interband_ε2": {"0.5 eV": 49, "0.75 eV": 33, "1 eV": 18, "1.25 eV": 21, "1.5 eV": 28, "2 eV": 17, "3 eV": 10, "5 eV": 8.3}, "plasmonic_quality_−ε1/ε2_at_633_nm": 0.27, "colour_CIELAB": {"L*": 78, "a*": 2, "b*": 9, "C*": 10}, "sunlight_absorbed_by_an_opaque_piece_percent": 44, "daylight_through_a_10_nm_film_percent": 31, "width_of_hyperbolic_range_eV": 0.0, "absorption_of_a_small_sphere_in_water_um2_per_um3": {"400 to 700 nm": 19, "700 to 1350 nm": 5.8}, "mean_interband_ε2_from_800_to_2500_nm": 28}, "ground_state": {"method": "r²SCAN", "program": "dft", "energy_above_hull_meV_per_atom": 0, "magnetic_order": "none"}, "notes_on_the_results": {"notes": ["The free electrons' plasma energy is 4.41 eV (3.6 along a, 5.5 along b and 3.9 along c). The plasmon is given for light polarised along b, where the crystal conducts best. That polarisation's ε₁ first rises through zero at 4.08 eV, but with an ε₂ of 6.5 that is too damped to count as a plasmon. The lowest zero that is sharp, or has little loss, is the plasmon at 18.36 eV.", "Up to 8 eV, the mean ε₂ of the transitions between bands has a local peak of 28 at 1.5 eV. For light polarised along b, the ε₂ of the transitions between bands is already over 1 at 0.3 eV, the lowest energy that is looked at, so no onset is given. A clear window, in which it stays under 1 just above the plasmon, is looked for only where the plasmon lies under 5 eV.", "At 633 nm, by axis, ε is 1.2 + 14i along a, −7.7 + 16i along b and −8.0 + 23i along c. Depending on the polarisation, it reflects 46% along a, 61% along b and 63% along c, a contrast of 17 points.", "The absorption of a small sphere of it in water has no strong, clear peak between 0.5 and 5 eV, but rises to 58 μm² per μm³ by 5 eV. The sphere's plasmon needs ε₁ near −3.5 and a small ε₂.", "From 2.37 eV to 4.08 eV, ε₁ is negative for one polarisation and positive for another, and that is the widest of several such stretches. But to count as hyperbolic it has to be larger in size than ε₂ in both, and no such range is 0.05 eV wide. Within that stretch it comes nearest at 3.04 eV, where ε is 3.7 + 7.4i along a, −3.8 + 11i along b and −1.7 + 12i along c."]}, "run_times": {"this_property": ["r²SCAN single point with independent-particle optics (12 atoms, 320 k-points, 160-point k-mesh for the optics, 140 bands, k·p interpolation between the k-points): 1.8 min on 4 vCPUs (AMD EPYC)."]}}